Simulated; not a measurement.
{"formula": "K3RuO4F", "space_group": "I4/mcm", "property": "orbital make-up of the electronic states", "method": {"name": "r²SCAN, with Löwdin's projections of the states", "program": "our DFT code", "known_error": "In our tests on 61 crystals, our DFT code and VASP agreed within 0.05 eV on a centre and 1 point on a share nine times in ten, but another choice of orbitals often changes a share by 10 to 60% of itself, and typically moves a centre by 0.1 eV, or by 0.3 for an early metal's d and 0.7 for a metal's p."}, "notes": ["Our DFT code projects the states on free atoms' orbitals, made orthogonal by Löwdin's method, and our own script averages over energy, so counts and shares are approximate.", "A shell's centre is the mean energy of the middle 80% of its filled states, over all its element's atoms, and its marks are the means around their 10% and 90% points. Its count includes its share of the bonds, so a formally empty shell has one too.", "What a shell has below the lowest energy that is counted, as in the 2s bands of N, O and F, is left out, so its count can be short.", "Energies are from the valence-band top, and states are counted down to −12 eV, or −17 for K 3p. A shell may have gaps between its marks, so its centre is a mean and needn't be a level. Weight in a distant band can pull a mark far out, and the centre too.", "The shares of the highest filled and the lowest empty state are means over any states that are degenerate with them. Those within 0.3 eV can differ, since a flatter band nearby can outweigh that state.", "The rest of the states lies in shells that aren't named, such as most elements' outer s, or in no orbital, as between the atoms. Most metals' empty p shells aren't projected on, so their neighbours' counts and shares take in part of that weight.", "The remaining notes are on the crystal's structure and ground state.", "r²SCAN can choose the wrong magnetic order, or give one to a crystal that really has none."], "caution": "The crystal's structure or ground state is in some doubt; see the notes after the results.", "structure": {"cell": {"a": 7.222, "c": 11.99}, "sites": [["K", "4a", 0, 0, 0.25], ["K", "8h", 0.1827, 0.6827, 0], ["Ru", "4b", 0, 0.5, 0.25], ["O", "16l", 0.1379, 0.6379, 0.3394], ["F", "4c", 0, 0, 0]], "relaxed_in": "r²SCAN", "starting_structure": "a calculated one from the Open Quantum Materials Database"}, "values": {"filled_shells": {"K 3p": {"electrons_per_atom": 6.0, "centre_eV": -12.84, "lower_mark_eV": -13.0, "upper_mark_eV": -12.6}, "Ru 4d": {"electrons_per_atom": 5.4, "centre_eV": -5.79, "lower_mark_eV": -6.6, "upper_mark_eV": -1.2}, "O 2p": {"electrons_per_atom": 4.8, "centre_eV": -3.74, "lower_mark_eV": -6.3, "upper_mark_eV": -1.7}, "F 2p": {"electrons_per_atom": 5.8, "centre_eV": -2.54, "lower_mark_eV": -2.8, "upper_mark_eV": -2.3}}, "shares_within_0.3_eV_of_the_valence_band_top_percent": {"O 2p": 58, "Ru 4d": 37, "the rest": 4}, "shares_within_0.3_eV_of_the_conduction_band_bottom_percent": {"Ru 4d": 48, "O 2p": 47, "the rest": 5}, "shares_of_the_highest_filled_state_percent": {"O 2p": 58, "Ru 4d": 37, "the rest": 4}, "shares_of_the_lowest_empty_state_percent": {"Ru 4d": 49, "O 2p": 46, "F 2p": 1, "the rest": 5}}, "ground_state": {"method": "r²SCAN", "program": "our DFT code", "energy_above_hull_meV_per_atom": 29, "magnetic_order": "antiferromagnetic"}, "notes_on_the_results": {"notes": ["The highest energy at which K 3p holds most of the states is −12.49 eV, and the next band begins 5.80 eV above that.", "The remaining notes are on the crystal's structure and ground state.", "Without a U, the gap in r²SCAN of a compound with moments on an open d shell can be several times too narrow.", "The ground state leaves out spin–orbit coupling, which is strong on Ru, and can change or remove the moments, and with them the order and any gap."]}, "run_times": {"this_property": ["Our DFT code, r²SCAN single point with density of states (18 atoms, 5×5×5 k-mesh, 10×10×10 k-mesh for the density of states, spin-polarised): 1.8 min on 16 vCPUs (Intel Xeon)."]}}